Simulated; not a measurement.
{"formula": "Ba2FeInO5", "space_group": "Cmc2_1", "property": "phonon spectrum", "method": {"name": "harmonic phonons by finite displacements in r²SCAN+U", "program": "The DFT code for the forces and phonopy 4.13 for the dynamical matrices, with our own scripts for the force constants, their interpolation and the sums", "known_error": "In our tests of r²SCAN on magnetic insulators, mostly with a U, the highest optical frequency at Γ, without any longitudinal shift, was typically 1% from the measured one and at worst 35% (17 crystals), and the entropy, which lacks the spins' part, up to 22% too low (4). Those tests had phonopy's usual interpolation, and not this one, which hasn't been tested against measurement. It's least sure for the softest sound waves, which it can make too stiff or too soft, and so for the displacements, above all in layers, chains or molecules."}, "notes": ["The force constants are from frozen waves at 8 distinct wavevectors, on a superlattice that is at least 6 Å across.", "Its magnetic state has less symmetry than its space group, as has any distortion that comes with it, which can split modes, and where it makes two kinds of one named point, the softer is listed.", "The LO–TO splitting is from Born charges and ε∞ found by perturbation theory with PBEsol+U, on the crystal as relaxed in PBEsol+U, with a U of 3.5 eV on Fe, so the longitudinal modes and the highest frequency are less sure than the rest.", "The optical frequencies at Γ are without the shift of the longitudinal modes.", "On a superlattice under 10 Å across the displacements may be off by 5% or more, since it has few of the long waves on which they rest.", "The sums over the modes are given whether or not the crystal survives to each temperature, and leave out anharmonicity, thermal expansion and the spins' part.", "An instability between the calculated wavevectors could be missed, as could a weak one to a uniform strain.", "The Debye temperature is that of a Debye spectrum with the same mean frequency, and can lie far from the usual one, which rests on the sound waves.", "Wavevectors q are in the reciprocal axes of the conventional cell. After ≡ comes the shortest equivalent one.", "The remaining notes are on the crystal's structure and ground state.", "In our tests on oxides, the gap in r²SCAN with a U missed measured ones by 0.5 eV on average, and was about as often too wide as too narrow.", "r²SCAN+U can choose the wrong magnetic order, or give one to a crystal that really has none."], "values": {"has_imaginary_modes": false, "highest_frequency_cm-1": 678, "optical_frequencies_at_gamma_cm-1": [62, 66, 66, 72, 73, 78, 86, 90, 97, 98, 115, 115, 119, 130, 140, 147, 147, 156, 157, 176, 190, 227, 231, 238, 242, 245, 249, 259, 271, 272, 278, 289, 316, 323, 335, 335, 337, 373, 397, 402, 434, 456, 475, 483, 483, 525, 527, 556, 556, 643, 674], "highest_longitudinal_frequency_at_gamma_cm-1": 678, "frequencies_at_zone_boundary_cm-1": {"q = (1, 0, 0) ≡ (0, 1, 0)": [28, 50, 54, 57, 59, 60, 69, 73, 80, 83, 85, 91, 96, 96, 120, 125, 135, 138, 146, 147, 155, 161, 177, 187, 228, 234, 236, 237, 244, 250, 269, 270, 286, 297, 298, 305, 332, 335, 336, 360, 378, 404, 420, 437, 453, 456, 509, 515, 542, 556, 556, 560, 645, 674], "q = (0, 0, 1/2)": [37, 37, 38, 38, 59, 59, 75, 75, 86, 86, 88, 88, 101, 101, 117, 117, 147, 147, 149, 149, 161, 161, 183, 183, 229, 229, 239, 239, 247, 247, 270, 270, 272, 272, 317, 317, 335, 335, 350, 350, 385, 385, 448, 448, 468, 468, 488, 488, 526, 526, 556, 556, 671, 671], "q = (1, 0, 1/2) ≡ (0, 1, 1/2)": [44, 44, 54, 54, 59, 59, 67, 67, 83, 83, 84, 84, 110, 110, 113, 113, 142, 142, 146, 146, 152, 152, 184, 184, 231, 231, 235, 235, 247, 247, 270, 270, 290, 290, 302, 302, 335, 335, 345, 345, 395, 395, 429, 429, 454, 454, 512, 512, 546, 546, 555, 555, 662, 662], "q = (1/2, 1/2, 0)": [53, 59, 78, 81, 85, 89, 97, 102, 109, 113, 120, 125, 139, 142, 148, 150, 158, 166, 177, 178, 198, 200, 209, 213, 214, 220, 235, 240, 273, 273, 282, 287, 307, 322, 329, 337, 346, 356, 374, 378, 406, 412, 417, 418, 427, 432, 472, 475, 496, 497, 581, 593, 644, 653], "q = (1/2, 1/2, 1/2)": [58, 58, 79, 79, 86, 86, 99, 99, 111, 111, 124, 124, 142, 142, 146, 146, 163, 163, 178, 178, 198, 198, 211, 211, 216, 216, 238, 238, 270, 270, 289, 289, 316, 316, 330, 330, 347, 347, 381, 381, 409, 409, 419, 419, 429, 429, 474, 474, 496, 496, 587, 587, 649, 649]}, "dispersion_cm-1": {"(ζ, 0, 0)": {"ζ = 0": [0, 0, 0, 62, 66, 66, 72, 73, 78, 86, 93, 97, 98, 115, 115, 119, 130, 140, 147, 154, 156, 157, 176, 190, 227, 232, 238, 242, 249, 259, 265, 271, 278, 289, 298, 316, 323, 335, 337, 373, 397, 402, 410, 434, 456, 475, 483, 483, 525, 527, 555, 621, 643, 674], "ζ = 1/2*": [53, 59, 77, 81, 85, 89, 96, 101, 110, 113, 123, 124, 139, 140, 147, 150, 159, 168, 178, 179, 195, 201, 208, 212, 215, 220, 234, 241, 273, 275, 281, 287, 305, 329, 330, 332, 345, 356, 374, 378, 407, 410, 418, 418, 426, 434, 472, 475, 494, 498, 581, 593, 644, 653], "ζ = 1": [28, 50, 54, 57, 59, 60, 69, 73, 80, 83, 85, 91, 96, 96, 120, 125, 135, 138, 146, 147, 155, 161, 177, 187, 228, 234, 236, 237, 244, 250, 269, 270, 286, 297, 298, 305, 332, 335, 336, 360, 378, 404, 420, 437, 453, 456, 509, 515, 542, 556, 556, 560, 645, 674]}, "(0, ζ, 0)": {"ζ = 0": [0, 0, 0, 62, 66, 66, 72, 75, 78, 86, 90, 97, 102, 115, 116, 121, 139, 140, 147, 147, 157, 157, 176, 190, 227, 231, 238, 245, 249, 254, 259, 271, 272, 287, 289, 323, 329, 335, 335, 373, 397, 399, 402, 434, 459, 475, 483, 519, 527, 553, 555, 555, 643, 678], "ζ = 1/2*": [26, 31, 40, 56, 65, 67, 68, 72, 77, 81, 87, 89, 107, 111, 119, 122, 132, 143, 146, 147, 153, 162, 176, 189, 227, 233, 238, 243, 245, 250, 270, 271, 271, 294, 295, 317, 329, 335, 335, 369, 382, 402, 416, 441, 449, 462, 503, 517, 533, 555, 556, 557, 644, 676], "ζ = 1": [28, 50, 54, 57, 59, 60, 69, 73, 80, 83, 85, 91, 96, 96, 120, 125, 135, 138, 146, 147, 155, 161, 177, 187, 228, 234, 236, 237, 244, 250, 269, 270, 286, 297, 298, 305, 332, 335, 336, 360, 378, 404, 420, 437, 453, 456, 509, 515, 542, 556, 556, 560, 645, 674]}, "(0, 0, ζ)": {"ζ = 0": [0, 0, 0, 62, 66, 66, 73, 74, 78, 86, 90, 97, 98, 115, 119, 119, 130, 147, 147, 156, 156, 163, 176, 190, 227, 231, 240, 242, 245, 249, 261, 271, 272, 278, 316, 318, 335, 335, 337, 357, 373, 402, 432, 456, 459, 475, 483, 488, 525, 527, 555, 555, 664, 674], "ζ = 1/4*": [19, 20, 30, 53, 55, 71, 73, 77, 82, 87, 90, 90, 96, 111, 116, 118, 139, 147, 147, 154, 158, 163, 178, 188, 227, 231, 239, 240, 246, 248, 264, 271, 272, 275, 317, 317, 335, 335, 342, 355, 376, 396, 439, 454, 462, 473, 486, 488, 526, 527, 555, 555, 666, 673], "ζ = 1/2": [37, 37, 38, 38, 59, 59, 75, 75, 86, 86, 88, 88, 101, 101, 117, 117, 147, 147, 149, 149, 161, 161, 183, 183, 229, 229, 239, 239, 247, 247, 270, 270, 272, 272, 317, 317, 335, 335, 350, 350, 385, 385, 448, 448, 468, 468, 488, 488, 526, 526, 556, 556, 671, 671]}}, "density_of_states": {"bin_width_cm-1": 40, "percent_of_modes": [1, 9, 13, 13, 7, 6, 8, 7, 7, 5, 8, 3, 4, 1, 3, 0, 4]}, "mean_frequency_cm-1": 269, "mean_frequency_by_element_cm-1": {"Ba": 106, "Fe": 261, "In": 158, "O": 359}, "debye_temperature_of_the_mean_frequency_K": 517, "widest_gap_cm-1": 22, "branch_groups": [{"branches": 52, "range_cm-1": [0, 621], "kinetic_energy_percent": {"O": 54, "Ba": 23, "In": 12, "Fe": 11}}, {"branches": 2, "range_cm-1": [643, 678], "kinetic_energy_percent": {"O": 89, "Fe": 10}}], "zero_point_energy_meV_per_atom": 50.1, "vibrational_free_energy_meV_per_atom": {"50 K": 50, "100 K": 47, "200 K": 33, "298 K": 11, "600 K": -98, "1000 K": -299}, "vibrational_entropy_J_per_K_mol_atoms": {"50 K": 2.6, "100 K": 8.0, "200 K": 18.1, "298 K": 26.0, "600 K": 41.9, "1000 K": 54.2}, "isochoric_heat_capacity_J_per_K_mol_atoms": {"50 K": 5.1, "100 K": 11.0, "200 K": 18.0, "298 K": 21.1, "600 K": 23.8, "1000 K": 24.5}, "isochoric_specific_heat_at_298_K_J_per_g_K": 0.361, "mean_on_site_force_constant_N_per_m": {"Ba": 110, "Fe": 313, "In": 224, "O": 140}, "rms_displacement_along_one_axis_at_298_K_Å": {"Ba": 0.091, "Fe": 0.082, "In": 0.079, "O": 0.095}, "rms_displacement_along_one_axis_at_0_K_Å": {"Ba": 0.037, "Fe": 0.041, "In": 0.035, "O": 0.06}, "rms_displacement_by_axis_at_298_K_Å": {"Ba": {"a": 0.076, "b": 0.097, "c": 0.098}, "Fe": {"a": 0.069, "b": 0.09, "c": 0.085}, "In": {"a": 0.07, "b": 0.082, "c": 0.083}, "O": {"a": 0.089, "b": 0.1, "c": 0.097}}}, "structure": {"cell": {"a": 3.465, "b": 15.149, "c": 10.933}, "sites": [["Ba", "4a", 0, 0.1122, 0], ["Ba", "4a", 0, 0.1321, 0.3658], ["Fe", "4a", 0, 0.4435, 0.2332], ["In", "4a", 0, 0.212, 0.6562], ["O", "4a", 0, 0.0532, 0.6568], ["O", "4a", 0, 0.2914, 0.0313], ["O", "4a", 0, 0.3209, 0.2872], ["O", "4a", 0, 0.349, 0.678], ["O", "4a", 0, 0.4981, 0.3827]], "relaxed_in": "r²SCAN+U (U = 2.5 eV on Fe)", "starting_structure": "a calculated one from the Alexandria database"}, "ground_state": {"method": "r²SCAN+U", "program": "dft", "energy_above_hull_meV_per_atom": 89, "magnetic_order": "antiferromagnetic"}, "notes_on_the_results": {"notes": ["For the interpolation, each force constant, apart from the dipoles' part, which is summed by Ewald's method, is shared among its pair's periodic images, with weights that fall as the seventh power of their distance, and the shares are then adjusted to meet Born and Huang's conditions of rotational invariance and zero stress. That leaves the modes at the superlattice's own wavevectors as they were calculated.", "The zone's boundary is listed only where a wave doubles the cell. The softest mode there has 54% of its kinetic energy on Ba, 28% on In and 11% on O.", "The forces are those of its calculated antiferromagnetic order at 0 K.", "The dispersion's lines are in the reciprocal axes of the conventional cell, and run from Γ up to the wave that doubles the primitive cell. A point with * is interpolated, which is least sure for the lowest branches, and can make a real mode imaginary, or an imaginary one real. At ζ = 0 the longitudinal modes have their shift for that direction. On a superlattice under 10 Å across, a low mode with * can be off by half or more, as one was in our test of HfVGe. The moments make some equivalent directions unlike. Each line is only one of those, and its indices don't say which.", "The remaining notes are on the crystal's structure and ground state.", "The crystal lies 89 meV per atom above another structure of this formula, one built by analogy with a form of Ba₂InGaO₅, in space group Ima2."]}, "run_times": {"this_property": ["r²SCAN+U single point, 244 runs (spin-polarised): from 21 s (36 atoms, 32 k-points) to 3.4 min (72 atoms, 16 k-points) on 16 vCPUs, summing to 4.4 h.", "PBEsol+U single point (36 atoms, 20 k-points, spin-polarised): 83 s on 4 vCPUs (Intel Xeon).", "PBEsol+U single point (36 atoms, 72 k-points, spin-polarised): 57 s on 16 vCPUs (Intel Xeon).", "PBEsol+U relaxation (36 atoms, 20 k-points, spin-polarised, 7 steps): 51 s on 16 vCPUs (Intel Xeon).", "PBEsol+U single point with band energies, 2 runs (36 atoms, 72 k-points, spin-polarised): 2.2 min (bands at 27 k-points) and 3.1 min (bands at 70 k-points) on 16 vCPUs (Intel Xeon).", "PBEsol+U DFPT permittivity and Born charges with their ground state (36 atoms, 36 k-points, further k-points of its own for the field's response, spin-polarised): 3.2 min on 16 vCPUs (AMD EPYC).", "phonopy, phonon spectrum and thermal properties from given force constants (18 atoms): 4 s on 4 vCPUs (AMD EPYC).", "phonopy, phonon spectrum and thermal properties from given force constants (18 atoms): 27 s on 1 vCPU (Intel Xeon).", "phonopy, phonon density of states from given force constants (18 atoms): 8 s on 1 vCPU (Intel Xeon).", "phonopy, phonon dispersion from given force constants (18 atoms): 1 s on 1 vCPU (Intel Xeon).", "Together these used 74 vCPU-hours."]}}